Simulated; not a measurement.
{"formula": "Hf6FeIn2", "space_group": "P-62m", "property": "relaxed structure and formation energy", "method": {"name": "r²SCAN", "program": "dft", "known_error": "On magnetic metals in our tests, it missed measured formation enthalpies by 0.08 eV per atom and volumes by 2% on average. Its competing phases and elements may have used any of our builds. Put on one zero, their energies agreed within 0.13 meV per atom in nine of ten, but about one magnetic run in fifty ended in another state."}, "notes": ["A learned potential took the relaxation's first steps, and DFT finished it. No distortion of lower symmetry was looked for, except any that an order of spins or orbitals brings, so the crystal may be unstable against one.", "The values with spin–orbit coupling rest on a further run, with no atom moved and the spins started along c. All the others leave it out.", "The hull is built from a list of measured and predicted phases of these elements, in the same method. Most of those were relaxed by a learned potential and then loosely by DFT, which in a few left the potential's cell as it was.", "In our tests the cohesive energies of 22 transition metals missed by 0.4 eV per atom on average, and a compound carries its elements' errors in proportion.", "The states at the Fermi level are averaged over about 0.1 eV.", "A label such as Hf1 counts that element's sites, in the structure's order.", "Our list of phases has no other structure of this formula, so none was compared.", "r²SCAN puts the magnetic metals Cr, Fe and Co too low in energy beside many of their compounds, so one that has been made can seem unstable, most of all where that element is among its competing phases. In our tests, the formation energies of CoSb, Co₂P, Zr₂Co, HfCo₂, FeGe, FeSi and Cr₃Si lay about 0.1 to 0.2 eV per atom above measured ones, but those of Pt's alloys with Cr or Fe (CrPt₃, FePt, FePt₃ and Fe₃Pt) lay about as far below.", "r²SCAN can give a metal moments that are too large, or that the real one lacks, and can choose the wrong order."], "structure": {"cell": {"a": 8.038, "c": 3.354}, "sites": [["Hf", "3f", 0.3794, 0, 0], ["Hf", "3g", 0.7569, 0, 0.5], ["Fe", "1a", 0, 0, 0], ["In", "2d", "1/3", "2/3", 0.5]], "relaxed_in": "r²SCAN", "before_relaxation": {"source": "a calculated one from the Alexandria database", "space_group": "P-62m", "cell": {"a": 8.058, "c": 3.362}, "sites": [["Hf", "3f", 0.3775, 0, 0], ["Hf", "3g", 0.7586, 0, 0.5], ["Fe", "1a", 0, 0, 0], ["In", "2d", "1/3", "2/3", 0.5]]}}, "values": {"formation_energy_eV_per_atom": -0.187, "energy_above_hull_meV_per_atom": 16, "cohesive_energy_eV_per_atom": 5.48, "band_gap_eV": 0.0, "states_at_fermi_level_per_eV_per_atom": 0.85, "unenhanced_sommerfeld_coefficient_mJ_per_K2_per_mol_of_atoms": 2.0, "density_g_per_cm3": 12.0, "volume_Å3_per_atom": 20.85, "magnetic_order": "antiferromagnetic", "kind_of_order_is_decided_in_this_method": true, "net_moment_μB_per_formula_unit": 0.0, "formation_energy_with_spin_orbit_eV_per_atom": -0.192, "band_gap_with_spin_orbit_eV": 0.0, "states_at_fermi_level_with_spin_orbit_per_eV_per_atom": 0.85, "dimensions_of_bonding": 3, "is_polar": false, "nearest_neighbours_Å": {"Hf–Fe": 2.58, "Hf–In": 3.02}, "neighbours": {"Hf1": "4 In at 3.02 Å, 1 Fe at 3.05 Å and 8 Hf (4 at 3.16, 2 at 3.35 and 2 at 3.47 Å)", "Hf2": "2 Fe at 2.58 Å (81° apart), 2 In at 3.11 Å and 10 Hf at 3.16 to 3.47 Å", "Fe": "9 Hf (6 at 2.58 and 3 at 3.05 Å)", "In": "9 Hf (6 at 3.02 and 3 at 3.11 Å) and 2 In at 3.35 Å"}, "shortest_distances_of_other_pairs_Å": {"Fe–Fe": 3.35}, "lowest_mixture_of_other_formulas": [{"formula": "Hf3In", "space_group": "I4/mmm", "share_of_atoms": 0.667, "formation_energy_eV_per_atom": -0.185, "structure_is_by_analogy": true}, {"formula": "HfFe2", "space_group": "Fd-3m", "share_of_atoms": 0.167, "formation_energy_eV_per_atom": -0.256, "structure_is_from": "the Materials Project"}, {"formula": "Hf2In", "space_group": "I4/mmm", "share_of_atoms": 0.167, "formation_energy_eV_per_atom": -0.22, "structure_is_by_analogy": true}], "energy_above_that_mixture_meV_per_atom": 16}, "notes_on_the_results": {"notes": ["The formation energy is relative to hcp Hf, ferromagnetic bcc Fe and tetragonal In.", "The relaxed crystal is itself among the listed phases, one built by analogy with a form of Hf₆FeAl₂."]}, "run_times": {"relaxation_and_ground_state": ["The learned potential PET-OMat, first guess at the structure, which DFT may not use (9 atoms): 11 s on 4 vCPUs (AMD EPYC).", "r²SCAN single point, 10 runs (9 atoms): from 19 s (300 k-points, light settings) to 85 s (540 k-points, spin-polarised) on 4 vCPUs (AMD EPYC), summing to 8.0 min.", "r²SCAN single point, 7 runs (spin-polarised): from 29 s (18 atoms, 150 k-points, light settings) to 6.2 min (36 atoms, 144 k-points, light settings) on 16 vCPUs (AMD EPYC), summing to 13 min.", "r²SCAN relaxation (9 atoms, 275 k-points, spin-polarised, 5 steps): 29 s on 16 vCPUs (AMD EPYC).", "r²SCAN single point, 2 runs (18 atoms, spin-polarised, light settings): 5.0 min (150 k-points) and 11 min (216 k-points) on 16 vCPUs (AMD EPYC).", "r²SCAN single point with band energies (18 atoms, 270 k-points, bands at 128 k-points, spin-polarised): 2.8 min on 16 vCPUs (AMD EPYC).", "r²SCAN single point with density of states (18 atoms, 72 k-points, 576-point k-mesh for the density of states, spin-polarised): 84 s on 16 vCPUs (AMD EPYC).", "r²SCAN+SOC single point with density of states (18 atoms, 72 k-points, 576-point k-mesh for the density of states): 4.9 min on 16 vCPUs (AMD EPYC).", "Together these used 11 vCPU-hours."]}}